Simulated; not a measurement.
{"material": "amorphous La₂O₃", "defect": "F in place of O", "method": "These results are calculated by density functional theory, in the hybrid HSE06 unless a key names another functional. The film is modelled by 6 periodic cells, with no surface, which were chosen from 9 for a low energy and a wide gap. First the learned potential PET-MAD-S 1.6 quenched them from the melt at about 400 K/ps, with springs to keep hot anions from pairing. r²SCAN then aged each by keeping whichever of over 100 local disturbances lowered it, and r²SCAN+rVV10 relaxed it to zero stress. Plain r²SCAN then relaxed its atoms once more. Each site is a random O atom of a cell. The film only relaxes about the defect, and isn't melted or annealed with it, so an impurity that was there during growth may be bonded otherwise. Our plane-wave PAW DFT code relaxed each charge at fixed volume and spin, first in r²SCAN (500 eV) from distorted starts and from the neighbouring charges' structures, and then in HSE06 (450 eV) from the best of those, at Γ. Spin–orbit coupling and zero-point motion are left out. Charged cells have Kumagai and Oba's correction, and vertical levels that of Gake et al., both in our own code, with the film's dielectric constants from perturbation theory in r²SCAN, at Γ in one to three of its cells.", "known_error": "In our tests, mostly on vacancies, H and main-group guests in oxides and nitrides, a site's thermodynamic level in HSE06 moved by 0.05 eV in VASP at the same structures (root mean square), by 0.2 in a cell four times as large, and by 0.2 with 60% more starts, which moved a mean of six sites by 0.1. Most hardly moved, and a few by 1 eV or more. Those starts moved HSE06's vertical levels by 0.4 eV, and formation energies in both HSE06 and r²SCAN by 0.2, apart from two sites in Si₃N₄. Where we compared them, HSE06's gaps of such cells lay from about 1.5 eV under measured ones (SiO₂ and AlN) to about 1 over (Nb₂O₅), so whether a level near an edge is in a real film's gap isn't settled.", "check_against_measurements": "In HSE06, eleven vertical levels in amorphous oxides were 0.9 eV from measured absorption, photoemission and detrapping energies (root mean square), which misses our bar of 0.6, though an absorption also has the attraction that these leave out. The error in a change was 1.2 eV, against 2.1 for predicting none. HSE06's thermodynamic levels in two silicate glasses failed against redox potentials in melts: under 80% of pairs were in order, and changes were worse than predicting none. A melt compensates each charge and these cells don't, and the errors follow the defect's charge, by about 1 eV for each unit.", "definitions": "A level is the Fermi level at which two relaxed charges are equal in energy, whatever barrier lies between them. A vertical level keeps the atoms of its first charge, and has no attraction between electron and hole. Each method's edges are its own highest filled and lowest empty levels of the same cell with nothing added. They can be tail states, and they and the film's own traps can lie on the miscoordinated atoms that a fast quench leaves. U is the level at which a charge gains an electron less that at which it loses one. It is given only at sites where every carrier is on or beside the defect, so its mean needn't be the difference of the mean levels. A carrier counts as spread if under about half of it lies in a sphere of 15 atoms' volume. So small a cell can't hold a shallow, hydrogen-like state. A state with no unpaired electron is spin-restricted. Each method has its own state of each charge, which is the lowest that it found, except that one with a spread carrier has to be 0.7 eV lower to count, and one with a carrier trapped elsewhere 0.5 eV. Charges that weren't tried can be lower, as the film itself can trap further carriers. A bond is any contact within 0.45 Å of the covalent radii's sum that no third atom bridges at over 80°. Formation energies have the Fermi level at the method's own valence edge, and exchange atoms with F₂ molecules and O₂ molecules. They leave out what the glass itself gained, where undoing the defect shows a gain. An atom's spin or share is that in its Voronoi cell.", "charges_tried": ["+1", "0", "−1"], "site": "2 of 6", "place_angstrom": [6.92, 11.98, 7.09], "bonds_of_the_O_that_was_there_in_r2scan": "La at 2.40, La at 2.47, La at 2.48, La at 2.51 Å", "the_host_cells_atoms_by_number_of_bonds_in_r2scan": {"La": {"5": 3, "6": 22, "7": 17}, "O": {"3": 2, "4": 45, "5": 16}}, "structure_before_relaxing_made_from_the_r2scan_host": {"lattice_angstrom": [[12.335, 0.01, 0.877], [-0.002, 11.913, -0.196], [0.878, -0.191, 12.396]], "positions_angstrom": {"La1": [11.72, 5.11, 2.46], "La2": [-0.55, 11.29, 6.89], "La3": [0.9, 1.71, 1.1], "La4": [11.91, 8.24, 10.0], "La5": [2.47, 1.95, 6.88], "La6": [9.35, 4.81, 5.57], "La7": [5.28, 7.83, 4.28], "La8": [2.35, 6.82, 10.93], "La9": [1.89, 8.21, 2.51], "La10": [5.73, 7.85, 12.79], "La11": [8.53, 6.84, 8.87], "La12": [2.26, 8.27, 6.53], "La13": [7.99, 1.18, 5.45], "La14": [11.58, 1.24, 11.37], "La15": [8.39, 9.95, 6.96], "La16": [6.01, 4.24, 5.28], "La17": [12.45, 4.73, 8.74], "La18": [10.78, 10.87, 4.15], "La19": [6.68, 4.96, 1.93], "La20": [8.9, 7.6, 3.57], "La21": [12.09, 2.6, 5.4], "La22": [7.6, 1.67, 12.26], "La23": [9.28, 2.29, 2.24], "La24": [8.81, 10.61, 10.52], "La25": [4.78, 1.64, 3.23], "La26": [5.71, 0.94, 9.25], "La27": [4.99, 11.0, 5.89], "La28": [4.18, 5.23, 8.03], "La29": [11.47, 10.15, 0.89], "La30": [1.86, 11.37, 3.78], "La31": [7.36, 10.86, 2.18], "La32": [6.46, 4.61, 10.71], "La33": [4.02, 11.33, 0.02], "La34": [5.31, 8.68, 8.92], "La35": [8.42, 8.11, 0.33], "La36": [2.36, 10.85, 9.66], "La37": [3.16, 4.82, 1.18], "La38": [2.68, 2.66, 10.33], "La39": [10.42, 4.86, 11.69], "La40": [9.26, 2.66, 8.71], "La41": [11.43, 7.8, 6.16], "La42": [2.6, 4.99, 4.57], "O43": [13.7, 0.99, 9.83], "O44": [10.68, 9.62, 11.58], "O45": [9.04, 0.3, 3.48], "O46": [5.75, 0.48, 1.49], "O47": [4.12, 3.51, 6.28], "O48": [9.9, 0.02, 6.37], "O49": [3.83, 12.54, 10.68], "O50": [4.22, 10.81, 8.15], "O51": [10.41, 9.34, 8.23], "O52": [6.82, 8.51, 2.63], "O53": [7.16, 2.91, 3.63], "O54": [9.44, 6.22, 1.58], "O55": [1.07, 9.84, 7.94], "O56": [4.53, 5.93, 11.65], "O57": [6.68, -0.18, 10.95], "O58": [13.6, 3.72, 6.82], "O59": [12.28, 0.83, 3.84], "O60": [8.77, 4.7, 9.81], "O61": [4.46, 9.42, 14.0], "O62": [2.85, 0.79, 2.04], "O63": [1.49, 7.08, 4.57], "O64": [8.97, 3.46, 13.06], "O65": [13.6, 8.9, 11.7], "O66": [9.36, 6.72, 6.78], "O67": [0.82, 0.82, 5.74], "O68": [2.44, 3.52, 12.39], "O69": [7.61, 9.08, 9.07], "O70": [3.99, 6.8, 2.36], "O71": [4.2, 6.32, 5.82], "O72": [7.81, 3.28, 6.62], "O73": [9.55, 9.46, 2.18], "O74": [2.21, 4.11, 8.59], "O75": [9.97, 7.04, 10.69], "O76": [10.15, 0.45, 9.63], "O77": [0.04, 12.14, -0.8], "O78": [4.74, 3.26, 9.47], "O79": [6.17, 6.3, 8.95], "O80": [8.75, 0.69, 0.34], "O81": [6.63, 6.41, 0.06], "O82": [4.5, 4.07, 3.35], "O83": [7.11, 6.02, 4.21], "O84": [11.06, 3.02, 0.91], "O85": [7.36, 2.37, 10.06], "O86": [0.24, 6.95, 7.19], "O87": [5.2, 3.7, 0.49], "O88": [6.73, 9.67, 0.01], "O89": [1.15, 6.62, 0.94], "O90": [3.41, 9.48, 4.81], "O91": [10.41, 3.51, 3.92], "O92": [3.61, 9.33, -1.38], "O93": [6.29, -0.03, 4.3], "O94": [11.18, 3.22, 10.17], "O95": [3.25, 7.37, 8.6], "O96": [12.62, 5.98, 11.01], "O97": [12.51, -1.95, 6.03], "O98": [9.59, 9.13, 5.15], "O99": [1.11, 3.88, 2.87], "O100": [6.24, 9.04, 6.2], "O101": [10.73, 3.74, 7.1], "O102": [12.7, 9.93, 2.89], "O103": [10.87, 6.38, 4.28], "O104": [3.54, 0.73, 5.07], "F105": [6.92, 11.98, 7.09]}}, "gap_in_hse06_ev": 4.82, "gap_in_r2scan_ev": 3.8, "levels": [{"charges": "+1/0", "above_valence_edge_in_hse06_ev": 3.98, "below_conduction_edge_in_hse06_ev": 0.84, "above_valence_edge_in_r2scan_ev": 3.3, "notes_on_hse06": ["Here a carrier lies mainly on the film's atoms beyond the defect's first neighbours at charge 0, in a trap that the film has anyway or that the defect made."]}, {"charges": "0/−1", "above_valence_edge_in_hse06_ev": 4.4, "below_conduction_edge_in_hse06_ev": 0.43, "above_valence_edge_in_r2scan_ev": 3.62, "notes_on_hse06": ["Here a carrier lies mainly on the film's atoms beyond the defect's first neighbours at charge 0 and −1, in a trap that the film has anyway or that the defect made."]}], "states_in_hse06": [{"charge": "+1", "unpaired_electrons": 0, "lowest_of_the_charges_tried_at_fermi_levels": "below 3.98 eV", "formation_energy_in_hse06_ev": -3.93, "formation_energy_in_r2scan_ev": -3.19, "correction_included_in_hse06_ev": 0.05, "bonds_of_the_added_F": "La at 2.55, La at 2.61, La at 2.62, La at 2.67 Å", "unpaired_electrons_tried_in_either_method": [0], "starts": {"HSE06": 2, "r²SCAN": 12}, "largest_force_ev_per_angstrom": 0.018, "relaxed_positions_of_atoms_that_moved_over_0.15_angstrom": {"La7": [5.34, 7.73, 4.4], "La15": [8.45, 9.8, 6.9], "La26": [5.6, 1.11, 9.35], "La42": [2.56, 5.1, 4.45], "O47": [4.58, 3.06, 6.79], "O48": [9.76, -0.13, 6.33], "O54": [9.57, 6.26, 1.52], "O58": [13.76, 3.75, 6.78], "O71": [4.35, 5.98, 5.81], "O78": [4.71, 3.38, 9.8], "O82": [4.44, 3.94, 3.47]}}, {"charge": "0", "unpaired_electrons": 1, "carriers": "some trapped elsewhere in the film", "lowest_of_the_charges_tried_at_fermi_levels": "above 3.98 eV and below 4.40 eV", "formation_energy_in_hse06_ev": 0.05, "formation_energy_in_r2scan_ev": 0.11, "bonds_of_the_added_F": "La at 2.54, La at 2.59, La at 2.62, La at 2.64 Å", "atoms_with_most_spin": [{"atom": "La5", "spin": 0.23, "from_the_added_atom_angstrom": 4.9, "bonds": "O at 2.32, O at 2.37, O at 2.39, O at 2.44, O at 2.61, O at 2.65 Å"}, {"atom": "La26", "spin": 0.23, "from_the_added_atom_angstrom": 2.5, "bonds": "O at 2.27, O at 2.28, O at 2.37, O at 2.40, F at 2.54 Å"}, {"atom": "La27", "spin": 0.16, "from_the_added_atom_angstrom": 2.6, "bonds": "O at 2.34, O at 2.37, O at 2.40, O at 2.40, O at 2.42, F at 2.64 Å"}], "other_minima": [{"uncorrected_energy_over_this_in_hse06_ev": 0.06, "unpaired_electrons": 1}], "unpaired_electrons_tried_in_either_method": [1], "starts": {"HSE06": 3, "r²SCAN": 22}, "largest_force_ev_per_angstrom": 0.033, "relaxed_positions_of_atoms_that_moved_over_0.15_angstrom": {"La15": [8.43, 9.78, 6.89], "La26": [5.72, 1.12, 9.34], "La27": [4.84, 10.95, 5.9], "La34": [5.28, 8.5, 9.03], "O48": [9.72, -0.12, 6.35], "O49": [3.88, 12.46, 10.51], "O50": [3.89, 9.96, 7.88], "O54": [9.57, 6.29, 1.56], "O74": [2.21, 3.95, 8.53], "O95": [3.21, 7.14, 8.7], "O100": [6.35, 9.13, 5.96], "F105": [6.92, 11.89, 7.22]}}, {"charge": "−1", "unpaired_electrons": 2, "carriers": "some trapped elsewhere in the film", "lowest_of_the_charges_tried_at_fermi_levels": "above 4.40 eV", "formation_energy_in_hse06_ev": 4.45, "formation_energy_in_r2scan_ev": 3.73, "correction_included_in_hse06_ev": 0.04, "bonds_of_the_added_F": "La at 2.54, La at 2.57, La at 2.62, La at 2.62 Å", "atoms_with_most_spin": [{"atom": "La5", "spin": 0.27, "from_the_added_atom_angstrom": 5.0, "bonds": "O at 2.33, O at 2.36, O at 2.40, O at 2.44, O at 2.65, O at 2.68 Å"}, {"atom": "La26", "spin": 0.26, "from_the_added_atom_angstrom": 2.5, "bonds": "O at 2.27, O at 2.29, O at 2.39, O at 2.41, F at 2.54 Å"}, {"atom": "La27", "spin": 0.21, "from_the_added_atom_angstrom": 2.6, "bonds": "O at 2.36, O at 2.41, O at 2.41, O at 2.41, O at 2.42, F at 2.62 Å"}, {"atom": "La16", "spin": 0.19, "from_the_added_atom_angstrom": 4.8, "bonds": "O at 2.26, O at 2.41, O at 2.43, O at 2.44, O at 2.45, O at 3.14 Å"}], "other_minima": [{"uncorrected_energy_over_this_in_hse06_ev": 0.1, "unpaired_electrons": 0}, {"uncorrected_energy_over_this_in_hse06_ev": 0.15, "unpaired_electrons": 0}], "unpaired_electrons_tried_in_either_method": [0, 2], "starts": {"HSE06": 4, "r²SCAN": 21}, "largest_force_ev_per_angstrom": 0.016, "relaxed_positions_of_atoms_that_moved_over_0.15_angstrom": {"La12": [2.37, 8.29, 6.63], "La15": [8.43, 9.77, 6.89], "La16": [6.01, 4.09, 5.31], "La26": [5.71, 1.13, 9.32], "La34": [5.29, 8.51, 9.02], "La36": [2.34, 10.85, 9.48], "O47": [3.97, 3.7, 6.21], "O48": [9.69, -0.14, 6.36], "O49": [3.88, 12.46, 10.54], "O50": [3.88, 9.95, 7.87], "O54": [9.58, 6.28, 1.56], "O71": [4.09, 6.49, 5.92], "O74": [2.2, 3.96, 8.54], "O93": [6.26, -0.18, 4.3], "O95": [3.19, 7.17, 8.74], "O100": [6.33, 9.1, 6.03], "O104": [3.42, 0.68, 4.98], "F105": [6.93, 11.83, 7.26]}}]}